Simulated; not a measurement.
{"defect": "interstitial H", "place": "2.3 Å into the amorphous Si₃N₄ from interface 2, amorphous Si₃N₄ over amorphous Al₂O₃", "stack": "amorphous Al₂O₃ on amorphous Si₃N₄", "series": ["interstitial H in a stack of amorphous Al₂O₃ on amorphous Si₃N₄, by its depth at interface 2, amorphous Si₃N₄ over amorphous Al₂O₃"], "model": "The clean cell has 256 atoms and is 11.0 × 11.0 Å in the plane. It repeats 12 Å of amorphous Si₃N₄ and 11 Å of amorphous Al₂O₃, with no vacuum. The periodic stack has 12 Å of amorphous Si₃N₄ and 11 Å of amorphous Al₂O₃, with two abrupt interfaces and no hydrogen. Both glasses were melted and quenched together, with walls to keep their atoms from mixing, on the learned potential NEP89, and then annealed on the learned potential PET-MAD, while a restraint kept the layers from polarising along the normal. This one was chosen from 8 that r²SCAN relaxed, by their energies, gaps, built-in fields and odd coordinations. r²SCAN aged it by keeping whichever of 280 local disturbances lowered it, and relaxed its atoms and its period at a fixed area. It keeps a mean in-plane compression of 3 GPa, the interfaces' own included. The disorder of so small a cell leaves a built-in field of about 0.4 V/nm in the amorphous Si₃N₄ and 0.8 V/nm in the amorphous Al₂O₃, in r²SCAN. It is one model of many possible local structures. Its offsets depend much on the model, and shouldn't be taken for a real stack's. It puts Al₂O₃'s conduction edge over 1 eV under Si₃N₄'s, where this study's stacks of each on Si imply about 0.3 eV.", "method": "Plane-wave PAW DFT in our DFT code, with waves that fade out about a cutoff of 510 eV and end at 561, the one k-point (¼, ¼, ¼) and 0.01 eV of Gaussian smearing. The meta-GGA r²SCAN and the screened hybrid HSE06 each relaxed all the atoms, at a fixed lattice. The learned potential PET-MAD, which knows no charge, relaxed 70 starts near this site and proposed 31 forms. Rough neutral single points, and then the relaxed states' orbitals, suggested which charges could be stable with the Fermi level between about -1.6 and 4.5 eV on HSE06's scale below. No charge past ±4 was tried, nor past ±2 in a cell that differs from the clean one only by an O atom or an added H. r²SCAN relaxed the likeliest forms, and some that were built by rule, with the charge +1, 0 or −1. In each charge that it held, it also relaxed any new form among the lowest two that another learned potential found from those forms and 32 or more distortions. That search had two rounds, whose starts and forms are counted together, repeats included. The second had more and other distortions, and handed up to twice as many forms to r²SCAN. HSE06 relaxed the lowest of them and further starts, with the charge +1, 0 or −1. Each charge's lowest state was then solved again, in every functional, with a free spin and a search for lower electronic states. A charge counts only if it stays at the defect. Its periodic images are removed by this study's own solution of Komsa and Pasquarello's model, with a Gaussian charge and a fitted dipole between layers of calculated permittivity, lined up at the far atoms. As a check, HSE06 relaxed each state again in a cell of twice the area, without that search. A layer's band edges are calculated apart, in the same functional on a k-mesh, and lined up by the potential at its inner atoms. They are the bulk material's, and lack a thin layer's confinement, though a monolayer's are those of the lone sheet. A crystal's have r²SCAN's shift from spin–orbit coupling, which nothing else has, and a glass's lie in the tails of its bands. No energy has vibrations or temperature.", "known_errors": "Against 10 measured levels of dangling bonds at Si and SiC under SiO₂, HSE06 was 0.58 eV off on average (28% of the gap). That failed our check, as it did no better between like cases than predicting no change. On Si its +1/0 levels were on average 0.31 eV too low (28%), and its 0/−1 levels 0.13 eV too high (12%). Against 46 measured levels of main-group defects in bulk crystals, placed in the middle of such stacks' channels, HSE06 gave a value for 43, and was 0.13 eV off on average (7% of the gap). That missed our marks, but beat predicting no change between like cases. Against 24 measured levels of transition metals placed likewise, HSE06 was 0.18 eV off on average (13% of the gap). That passed our check. Against 9 measured levels in insulators, which are less surely assigned, HSE06 gave a value for 7, and was 0.54 eV off on average (8% of the insulator's calculated gap), mostly too low. That missed our marks, but beat predicting no change between like cases. Against 36 measured valence offsets at insulators, HSE06 was 0.73 eV off on average (36% of their size), mostly too low. That missed our marks, but beat predicting no change between like cases. HSE06's isotropic hyperfine couplings were a median of 22% from 9 measured ones. That missed our marks, but beat predicting no change between like cases. This stack's HSE06 barrier for electrons from amorphous Si₃N₄ into amorphous Al₂O₃, as a mean over its interfaces, is 1.60 eV (29% of the latter layer's calculated gap) under the difference of their measured barriers on Si, and has the opposite sign, so which side's band edge is the higher is probably wrong here. At the nitride's K centre (a dangling bond on Si with three N behind it), HSE06 had the neutral's spin on that Si, as measured, at 6 of 6 sites, and the measured negative U at 2 of 6 sites (with no value at 1). The mean of its two levels was 1.22 eV too low (27% of the gap). This is no independent check. A 4×4 k-mesh moved r²SCAN's formation energies of seven defects by up to 0.03 eV (about 1%) in a stack on Si that is 12 Å wide, and a Si vacancy's by 0.18 eV (about 5%) in one of 11 Å. The search for forms had one round unless the method says two, and it can miss a lower one, above all in a glass. After one round, a harder search put some charge over 0.1 eV lower in r²SCAN in 18 of 70 random defects, by 0.55 eV on average (19% of those formation energies) and up to 1.3. After two, a third round did so in 8 of 50 others, by 0.47 eV on average (23% of those formation energies) and up to 1.0. A state with fewer than two unpaired electrons had our DFT code's light search for lower electronic states, and its standard one lowered none of 180 such states. In 139 defects, VASP's r²SCAN levels on the same structures differed by 0.02 eV on average (0.8% of the first layer's HSE06 gap).", "notes": ["In HSE06's charge 0 the H is no atom or hydride, but still a proton on an anion, and each electron beyond charge +1 lies on the stack's own atoms beside it.", "In charge −1 it lies 1.2 Å into the amorphous Al₂O₃ from interface 2, amorphous Si₃N₄ over amorphous Al₂O₃.", "In HSE06 the conduction band of amorphous Al₂O₃ reaches into the gap of amorphous Si₃N₄, to 3.30 eV, so a level or a Fermi level over that lies in that band."], "conventions": "Edges, levels and orbitals count from each functional's own valence edge of amorphous Si₃N₄, where that layer comes nearest to the defect. A formation energy has the Fermi level there, and exchanges atoms with H₂ molecules. Atoms keep their numbers in the clean stack. The near atoms' places count from the defect's centre, with z across the layers. Each is at its periodic image nearest that, so a bond may cross the cell's edge. An IAO charge is an atom's charge in our DFT code's intrinsic atomic orbitals. A distortion includes any shift of whole layers against each other, which so small a cell can exaggerate.", "band_edges_eV": {"HSE06": {"amorphous Si₃N₄": {"valence": 0.0, "conduction": 4.44}, "amorphous Al₂O₃": {"valence": -2.13, "conduction": 3.3}}, "HISS": {"amorphous Si₃N₄": {"valence": 0.0, "conduction": 5.27}, "amorphous Al₂O₃": {"valence": -2.34, "conduction": 4.17}}, "TASK": {"amorphous Si₃N₄": {"valence": 0.0, "conduction": 4.51}, "amorphous Al₂O₃": {"valence": -2.09, "conduction": 4.03}}, "r²SCAN": {"amorphous Si₃N₄": {"valence": 0.0, "conduction": 3.55}, "amorphous Al₂O₃": {"valence": -1.91, "conduction": 2.46}}}, "lowest held charges as the Fermi level rises through the gap of amorphous Si₃N₄": {"HSE06": ["+1", "−1"], "HISS": ["+1", "−1"], "TASK": ["+1", "−1"], "r²SCAN": ["+1", "−1"]}, "charge_transition_levels": [{"charges": "+1/0", "eV": {"HSE06": 3.73, "HISS": 4.33, "r²SCAN": 3.02}, "against amorphous Si₃N₄": {"in the gap": ["HSE06", "HISS", "TASK", "r²SCAN"]}, "in_HSE06": {"both_charges_can_be_the_lowest": false, "note": "The two charges differ in their bonds, so the distortion and any relaxation energy include that rebonding, which may have a barrier.", "from the edges of amorphous Si₃N₄, eV": {"over_valence": 3.73, "under_conduction": 0.71}, "from the edges of amorphous Al₂O₃, eV": {"over_valence": 5.87, "under_conduction": -0.43}, "at the fixed atoms of charge 0": {"vertical_level_eV": 1.23, "relaxation_energy_eV": 2.5}, "eV in a cell of twice the area": 3.75}}, {"charges": "+1/−1", "eV": {"HSE06": 1.97, "HISS": 2.44, "TASK": 1.36, "r²SCAN": 1.27}, "against amorphous Si₃N₄": {"in the gap": ["HSE06", "HISS", "TASK", "r²SCAN"]}, "in_HSE06": {"both_charges_can_be_the_lowest": true, "mass_weighted_distortion_angstrom_root_u": 11.0, "note": "The two charges differ in their bonds, so the distortion and any relaxation energy include that rebonding, which may have a barrier.", "from the edges of amorphous Si₃N₄, eV": {"over_valence": 1.97, "under_conduction": 2.48}, "from the edges of amorphous Al₂O₃, eV": {"over_valence": 4.1, "under_conduction": 1.34}, "eV in a cell of twice the area": 1.91}}, {"charges": "0/−1", "eV": {"HSE06": 0.2, "r²SCAN": -0.47}, "against amorphous Si₃N₄": {"in the gap": ["HSE06", "HISS"], "under the valence edge": ["TASK", "r²SCAN"]}, "in_HSE06": {"both_charges_can_be_the_lowest": false, "mass_weighted_distortion_angstrom_root_u": 11.7, "note": "The two charges differ in their bonds, so the distortion and any relaxation energy include that rebonding, which may have a barrier.", "from the edges of amorphous Si₃N₄, eV": {"over_valence": 0.2, "under_conduction": 4.24}, "from the edges of amorphous Al₂O₃, eV": {"over_valence": 2.33, "under_conduction": 3.1}, "eV in a cell of twice the area": 0.06}}], "U = E(q+1) + E(q−1) − 2E(q), in eV, by q": {"0": {"r²SCAN": -3.49}}, "agreement_of_the_functionals": {"formation_energies_of_one_sign": "3 of 3"}, "levels_in_a_second_code_eV": {"about": "Single points in VASP 6.6.1, at 600 eV in r²SCAN and 450 eV in HSE06, on the same structures, in the lowest of the spins tried and with no test of where the charge lies, with the same correction, and lined up with our DFT code's band edges by the middle of the clean cell's gap.", "r²SCAN": {"+1/0": 3.0, "+1/−1": 1.26, "0/−1": -0.48}}, "run_times": ["r²SCAN relaxation in our DFT code (256 atoms): 40 s on 16 vCPUs (AMD EPYC).", "search of the defect's forms with the learned potential PET-MAD, 2 runs (257 atoms): 308 to 322 s each on 16 vCPUs (Intel Xeon).", "r²SCAN single point with a search for lower states in our DFT code (256 atoms): 75 s on 16 vCPUs (AMD EPYC).", "r²SCAN rough single points on the proposed forms in our DFT code, 8 runs (257 atoms): 75 to 221 s each on 16 vCPUs (AMD EPYC 9755, Intel Xeon 6975P-C, Intel Xeon Platinum 8488C).", "r²SCAN relaxation in our DFT code, 28 runs (256 to 257 atoms): 10 to 21 s each on one H100.", "relaxations with a learned potential, and not DFT, 6 runs (257 atoms): 8 to 20 s each on one shared H100.", "r²SCAN single point with a search for lower states in our DFT code, 4 runs (257 atoms): 10 to 13 s each on one H100.", "HSE06 relaxation in our DFT code (256 atoms): 243 s on 16 vCPUs (AMD EPYC).", "HSE06 single point with a search for lower states in our DFT code (256 atoms): 25 s on one H200.", "HSE06 relaxation in our DFT code, 7 runs (257 to 513 atoms): 13 to 57 s each on one H100.", "HSE06 single point with a search for lower states in our DFT code, 4 runs (257 atoms): 26 to 37 s each on one H100.", "HISS single point with a search for lower states in our DFT code, 3 runs (257 atoms): 41 to 42 s each on one H100.", "HISS single point with a search for lower states in our DFT code (256 atoms): 45 s on one H200.", "TASK single point with a search for lower states in our DFT code, 3 runs (257 atoms): 10 to 13 s each on one H100.", "TASK single point with a search for lower states in our DFT code (256 atoms): 76 s on 16 vCPUs (AMD EPYC).", "HSE06 relaxation in our DFT code (512 atoms): 19 s on one H200."]}